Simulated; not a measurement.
{"material": "amorphous Ta₀.₈Y₀.₂O₁.₄N₀.₆ on GaN", "family": "amorphous insulators on GaN and silicon carbide", "design": {"channel": "GaN", "host": "Ta", "guest": "Y", "share": 0.2, "nitrogen": 0.3}, "what": "one cell of amorphous Ta₀.₈Y₀.₂O₁.₄N₀.₆", "formula": "Ta28Y7N21O49", "method": "Quenched from the melt with the learned potential PET-MAD, which also gave the vibrations, and relaxed with its cell in r²SCAN (our DFT code). The gap with vibrations is from one snapshot, so its difference from the gap at rest is noisy. A gap is at Γ. It passes over one filled level for every 20 anions, and up to as many empty ones that are spread over fewer than ten atoms. The optical permittivity is from r²SCAN in VASP.", "check_against_measurements": {"summary": "Barriers for holes were compared with 18 photoemission values from three groups, mostly of simple oxides on GaN. A change of insulator within one group's values was 0.63 eV off, against 1.03 eV for predicting no change, but among the metal oxides alone it was hardly better than predicting no change. Barriers for electrons failed the same check (1.6 eV off, no better than no change), and oxynitrides, the interface's own dipole and the other properties are unchecked.", "properties": {"barrier for holes": {"bar": "missed, with an error in a change of 0.63 eV, where 0.5 was allowed and predicting no change gives 1.03", "least_change_taken_as_resolved": "0.65 eV"}}, "failed": {"barrier for electrons": "an error in a change of 1.63 eV, against a bar of 0.50 and 1.60 for predicting no change"}}, "known_limit": "Against 12 measured cases on GaN and SiC, ten of this method's conduction edges were within about 0.8 eV, as often high as low. MgO's was about 3 eV too low, and that of an oxide of Al and Ti 1.5 eV too high. So a change in the barrier for electrons between insulators was no better than predicting none.", "caveats": ["By our own rule, a cell is partly crystallised if its cations' strongest Bragg peak is over half a perfect crystal's. Glassy ones have 0.15 to 0.4 of it, and some lie between.", "The hybrid's gaps of these glasses can miss those of real films by about 2 eV either way. Silica's is 9.9 eV against a measured 8.9 (Afanas'ev and Stesmans, 2000), and MgO's barriers on GaN are 2.3 eV for holes and 0.1 for electrons, against a measured 1.2 and 2.8 (Supardan and colleagues, 2019)."], "quench_ps": 13.8, "partly_crystallised": false, "density_g_cm3": 7.036, "optical_permittivity_zz": 4.601, "gap_ev": {"r2scan": 2.966, "hse06": 3.783, "dielectric_dependent_pbe0": 4.28, "dielectric_dependent_pbe0_with_vibrations": 3.901}, "cations": {"Ta": {"anions_around": 5.357, "median_bond_angstrom": 1.982}, "Y": {"anions_around": 6.429, "median_bond_angstrom": 2.347}}, "largest_force_left_ev_angstrom": 0.043, "structure_from_learned_potential": {"lattice_angstrom": [[11.627, 0.0, 0.0], [0.0, 11.627, 0.0], [0.0, 0.0, 11.627]], "sites_fractional": [["O", 0.6149, 0.7412, 0.2633], ["Ta", 0.2723, 0.2809, 0.6073], ["Ta", 0.381, 0.5066, 0.2042], ["O", 0.3925, 0.6453, 0.5813], ["Ta", 0.1276, 0.8541, 0.9293], ["Ta", 0.0274, 0.7521, 0.1641], ["N", 0.9959, 0.7217, 0.9928], ["O", 0.0898, 0.3476, 0.1518], ["O", 0.796, 0.8733, 0.3564], ["N", 0.7947, 0.0734, 0.5284], ["O", 0.6125, 0.636, 0.5085], ["O", 0.679, 0.8385, 0.0396], ["O", 0.1986, 0.8367, 0.6528], ["Y", 0.1165, 0.447, 0.3032], ["N", 0.1878, 0.2053, 0.4982], ["Y", 0.7878, 0.1483, 0.9425], ["Ta", 0.0359, 0.2307, 0.7436], ["Ta", 0.83, 0.8136, 0.976], ["Ta", 0.4988, 0.1825, 0.7785], ["Ta", 0.5262, 0.761, 0.5793], ["O", 0.7962, 0.0602, 0.7764], ["O", 0.2212, 0.7175, 0.8751], ["O", 0.8959, 0.4388, 0.0322], ["N", 0.0988, 0.0025, 0.024], ["N", 0.0373, 0.9091, 0.2272], ["Ta", 0.76, 0.6478, 0.7672], ["Ta", 0.2873, 0.6987, 0.72], ["O", 0.9391, 0.1837, 0.0855], ["O", 0.0549, 0.0121, 0.4908], ["Y", 0.5586, 0.8416, 0.8514], ["N", 0.187, 0.7973, 0.0954], ["O", 0.3582, 0.1495, 0.849], ["O", 0.4382, 0.7783, 0.9719], ["O", 0.6134, 0.1756, 0.6384], ["O", 0.6645, 0.3818, 0.4837], ["Ta", 0.9529, 0.5631, 0.941], ["O", 0.9311, 0.8724, 0.5831], ["Ta", 0.7062, 0.8588, 0.2135], ["Ta", 0.4656, 0.8292, 0.2902], ["O", 0.05, 0.6206, 0.2467], ["O", 0.8144, 0.6575, 0.617], ["O", 0.8718, 0.4669, 0.4987], ["N", 0.4927, 0.2011, 0.1585], ["Ta", 0.6968, 0.0331, 0.6597], ["Ta", 0.8871, 0.9671, 0.4519], ["N", 0.3699, 0.3959, 0.5344], ["N", 0.1632, 0.3406, 0.7257], ["O", 0.1392, 0.4479, 0.4856], ["O", 0.0232, 0.8628, 0.8033], ["Ta", 0.2333, 0.0937, 0.947], ["O", 0.8556, 0.7732, 0.1536], ["O", 0.9452, 0.2819, 0.6216], ["N", 0.3051, 0.0859, 0.0887], ["O", 0.3978, 0.179, 0.6324], ["O", 0.4029, 0.3265, 0.9849], ["Ta", 0.2009, 0.9705, 0.1732], ["O", 0.7955, 0.6284, 0.9376], ["Ta", 0.016, 0.3202, 0.0215], ["Ta", 0.0696, 0.9308, 0.6564], ["O", 0.7735, 0.0284, 0.1757], ["O", 0.9254, 0.0797, 0.326], ["O", 0.4086, 0.1665, 0.3729], ["Ta", 0.7227, 0.5209, 0.5503], ["N", 0.6952, 0.485, 0.7087], ["N", 0.8778, 0.9665, 0.9986], ["N", 0.466, 0.8315, 0.4495], ["N", 0.5714, 0.9609, 0.2386], ["O", 0.3243, 0.91, 0.259], ["O", 0.2862, 0.5589, 0.3511], ["O", 0.7677, 0.8141, 0.823], ["Ta", 0.9435, 0.0279, 0.1415], ["Y", 0.5196, 0.2593, 0.4892], ["Ta", 0.0812, 0.1514, 0.392], ["O", 0.1485, 0.2415, 0.9412], ["O", 0.3796, 0.5608, 0.8025], ["N", 0.4012, 0.6877, 0.2046], ["O", 0.5626, 0.0274, 0.7893], ["O", 0.6992, 0.2301, 0.1002], ["N", 0.5955, 0.6686, 0.7686], ["N", 0.1854, 0.5975, 0.644], ["O", 0.4815, 0.3523, 0.7526], ["O", 0.9969, 0.2912, 0.367], ["N", 0.3063, 0.5378, 0.0601], ["Ta", 0.5479, 0.3202, 0.047], ["Ta", 0.3372, 0.2007, 0.2364], ["Ta", 0.6301, 0.1261, 0.2179], ["Y", 0.2719, 0.4227, 0.8953], ["N", 0.3025, 0.3599, 0.2441], ["O", 0.4258, 0.8086, 0.711], ["O", 0.6051, 0.2251, 0.9032], ["O", 0.6636, 0.1931, 0.3574], ["N", 0.0928, 0.0806, 0.726], ["O", 0.5877, 0.4638, 0.9415], ["Ta", 0.2852, 0.5333, 0.5124], ["Ta", 0.5428, 0.5025, 0.7969], ["N", 0.1753, 0.1135, 0.2638], ["O", 0.9295, 0.2564, 0.8704], ["Ta", 0.3279, 0.7045, 0.0578], ["O", 0.5251, 0.4422, 0.1651], ["Y", 0.8282, 0.274, 0.4592], ["Y", 0.0204, 0.483, 0.6219], ["O", 0.9321, 0.5544, 0.783], ["O", 0.2542, 0.9407, 0.8761], ["O", 0.6393, 0.8798, 0.6286], ["O", 0.0887, 0.465, 0.939]]}, "structure_after_r2scan": {"lattice_angstrom": [[11.667, 0.135, -0.013], [0.135, 11.354, -0.067], [-0.013, -0.067, 12.057]], "sites_fractional": [["O", 0.625, 0.7414, 0.2743], ["Ta", 0.2745, 0.2697, 0.6146], ["Ta", 0.3869, 0.5026, 0.2038], ["O", 0.3864, 0.6459, 0.5762], ["Ta", 0.1262, 0.8478, 0.9239], ["Ta", 0.0324, 0.7557, 0.1581], ["N", 0.9933, 0.7292, 0.991], ["O", 0.085, 0.3469, 0.1472], ["O", 0.8093, 0.8685, 0.3635], ["N", 0.7723, 0.0727, 0.5306], ["O", 0.607, 0.6316, 0.5148], ["O", 0.6791, 0.8388, 0.0571], ["O", 0.195, 0.8332, 0.6532], ["Y", 0.1243, 0.4453, 0.2967], ["N", 0.1847, 0.2038, 0.5079], ["Y", 0.7859, 0.1621, 0.9259], ["Ta", 0.0361, 0.2356, 0.7432], ["Ta", 0.8148, 0.8102, 0.9787], ["Ta", 0.4936, 0.1806, 0.7782], ["Ta", 0.5165, 0.7636, 0.5732], ["O", 0.8019, 0.0651, 0.7703], ["O", 0.2104, 0.7116, 0.864], ["O", 0.9004, 0.4467, 0.0208], ["N", 0.098, 0.0068, 0.0185], ["N", 0.0336, 0.9214, 0.2143], ["Ta", 0.7532, 0.6465, 0.7697], ["Ta", 0.2841, 0.6947, 0.7173], ["O", 0.931, 0.1893, 0.0719], ["O", 0.0562, 0.0027, 0.4982], ["Y", 0.5395, 0.8414, 0.8483], ["N", 0.1855, 0.7974, 0.0914], ["O", 0.3516, 0.1462, 0.8427], ["O", 0.4369, 0.7794, 0.9791], ["O", 0.6104, 0.1762, 0.6509], ["O", 0.6618, 0.3718, 0.5002], ["Ta", 0.9603, 0.5694, 0.9314], ["O", 0.9191, 0.8851, 0.6007], ["Ta", 0.7204, 0.8571, 0.2264], ["Ta", 0.4756, 0.8312, 0.2909], ["O", 0.0588, 0.6255, 0.2424], ["O", 0.8037, 0.6582, 0.6248], ["O", 0.8653, 0.4656, 0.5038], ["N", 0.4957, 0.1925, 0.153], ["Ta", 0.6954, 0.0286, 0.6658], ["Ta", 0.8822, 0.9699, 0.4658], ["N", 0.3636, 0.3849, 0.5358], ["N", 0.1632, 0.3426, 0.7237], ["O", 0.1311, 0.4739, 0.4727], ["O", 0.0251, 0.8701, 0.8045], ["Ta", 0.2343, 0.0941, 0.9465], ["O", 0.86, 0.7776, 0.1499], ["O", 0.9485, 0.2813, 0.6205], ["N", 0.3008, 0.0902, 0.087], ["O", 0.4015, 0.1632, 0.6322], ["O", 0.3969, 0.3189, 0.9867], ["Ta", 0.2008, 0.9757, 0.1678], ["O", 0.7977, 0.631, 0.9321], ["Ta", 0.0182, 0.3241, 0.0167], ["Ta", 0.0677, 0.934, 0.6582], ["O", 0.7884, 0.0268, 0.1887], ["O", 0.9206, 0.1023, 0.3721], ["O", 0.4189, 0.1635, 0.3662], ["Ta", 0.7188, 0.5151, 0.56], ["N", 0.6952, 0.4797, 0.7161], ["N", 0.8642, 0.9711, 0.9834], ["N", 0.4619, 0.8361, 0.4449], ["N", 0.5825, 0.9631, 0.2462], ["O", 0.3365, 0.9074, 0.2329], ["O", 0.3008, 0.5516, 0.3513], ["O", 0.7479, 0.818, 0.8323], ["Ta", 0.9416, 0.0267, 0.1097], ["Y", 0.5219, 0.2454, 0.4929], ["Ta", 0.0871, 0.1466, 0.3972], ["O", 0.1465, 0.243, 0.9339], ["O", 0.3802, 0.564, 0.8018], ["N", 0.4136, 0.6833, 0.2109], ["O", 0.5656, 0.0244, 0.7926], ["O", 0.6959, 0.2221, 0.0891], ["N", 0.5893, 0.6659, 0.7778], ["N", 0.1904, 0.5871, 0.6451], ["O", 0.4653, 0.3515, 0.7576], ["O", 0.0145, 0.2957, 0.3681], ["N", 0.3133, 0.5434, 0.0648], ["Ta", 0.5432, 0.3127, 0.0437], ["Ta", 0.3442, 0.1949, 0.2349], ["Ta", 0.6388, 0.1269, 0.2152], ["Y", 0.2768, 0.4262, 0.8919], ["N", 0.3037, 0.3558, 0.2392], ["O", 0.4209, 0.8086, 0.7055], ["O", 0.5995, 0.2263, 0.8992], ["O", 0.668, 0.2047, 0.3462], ["N", 0.0995, 0.0829, 0.726], ["O", 0.5805, 0.4616, 0.9423], ["Ta", 0.2844, 0.5289, 0.5081], ["Ta", 0.5423, 0.5004, 0.801], ["N", 0.1875, 0.1084, 0.2747], ["O", 0.9314, 0.2668, 0.8655], ["Ta", 0.3363, 0.7103, 0.0738], ["O", 0.5297, 0.4363, 0.1612], ["Y", 0.8337, 0.2673, 0.4561], ["Y", 0.0225, 0.4823, 0.6166], ["O", 0.9388, 0.5609, 0.7789], ["O", 0.257, 0.936, 0.8833], ["O", 0.6306, 0.8752, 0.6266], ["O", 0.0958, 0.4693, 0.9405]]}, "run_times": ["r²SCAN and HSE06 on the channel's crystal in our DFT code (4 atoms): 11 s on 16 vCPUs (Intel Xeon).", "melt, quench and vibrations of the glass with PET-MAD, 6 runs (105 atoms): 1,091 to 4,644 s each on 4 vCPUs (AMD EPYC, Intel Xeon).", "r²SCAN relaxation of the glass in our DFT code, 6 runs (105 atoms): 288 to 710 s each on 16 vCPUs (Intel Xeon).", "levels of the glass in our DFT code, once with HSE06 and twice with dielectric-dependent PBE0, 6 runs (105 atoms): 411 to 767 s each on 16 vCPUs (Intel Xeon).", "melt and quench of the insulator on the channel with PET-MAD, 10 runs (281 atoms): 722 to 2,167 s each on 16 vCPUs (AMD EPYC, Intel Xeon).", "r²SCAN relaxation of the stack in our DFT code, 10 runs (371 atoms): 371 to 857 s each on 16 vCPUs (Intel Xeon)."]}